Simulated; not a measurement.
{"material": "amorphous Ge₄₁S₂₂Te₂₀Se₁₇", "family": "selector and phase-change alloys", "design": {"base": "Ge", "second": "S", "second_percent": 22, "third": "Te", "third_percent": 20, "fourth": "Se", "fourth_percent": 17}, "nominal_atomic_percent": {"Ge": 41.0, "S": 22.0, "Se": 17.0, "Te": 20.0}, "method": "One cell of this glass, which learned potentials quenched from the melt and DFT then relaxed. One cell's values scatter about the glass's. The melts were cooled under a load, which was chosen to bring six trial glasses near their measured densities. So fast a quench leaves more disorder than a real glass has, and the composition may really crystallise or unmix. VASP then calculated the cells in r²SCAN+rVV10 at one k-point, without spin. A cell counts as relaxed if no force is over 0.15 eV/Å. A learned potential proposes how the ions follow a strain or a field, and directions in which it slides are pinned. That can leave one cell's modulus a fifth too high. The moduli are Voigt's averages, an upper bound. Neighbours are counted within 0.4 Å of the sum of their covalent radii but not across four-membered rings, and their means are over the atoms. The mean bond length averages each kind of bond's median. The formation energy is from the elements' crystals and molecules, whose runs had their own cutoff and k-meshes, with no correction. The electrons' responses are plain r²SCAN's. The spectrum is of independent electrons on a finer mesh, with the empty bands raised by HSE06's shift. Tauc's line is fitted where α is 100,000 to 400,000 per cm. The index is at 1550 nm, from that spectrum alone. The index leaves out the defects' absorption, below the Tauc gap or under 0.25 eV in r²SCAN. A nearly gapless cell's index can be a fifth from the others'.", "check_against_measurements": {"summary": "Against measurements on chalcogenide films and glasses, this method's mean error, and its root-mean-square error in a change, were: density 3% low and 4% (32 cases, and 1 with no value); Young's modulus 14% low and 20% (32 cases); index 7% high and 11% (18 cases); dielectric constant κ 4% high and 24% (8 cases, and 2 with no value); Tauc gap 22% low and 29% (27 cases). Over amorphous materials of all sorts, they were 1% high and 2% for 50 bond lengths, and 1% high and 13% for 53 coordination numbers. Between like materials the Tauc gap did no better than predicting no change. There were too few cases to judge dielectric constant κ. No formation energy or thermal conductivity was compared.", "properties": {"density": {"bar": "met", "least_change_taken_as_resolved": "10%"}, "Young's modulus": {"bar": "missed, with an error in a change of 20%, against a bar of 13% and 44% for predicting no change", "least_change_taken_as_resolved": "22%"}, "refractive index": {"bar": "missed, with an error in a change of 11%, against a bar of 3.5% and 22% for predicting no change", "least_change_taken_as_resolved": "13%"}, "mean bond length": {"bar": "missed, with an error in a change of 2.7% among films, against a bar of 2% and 22% for predicting no change", "least_change_taken_as_resolved": "4%"}, "mean coordination number": {"bar": "missed, with an error in a change of 13% (15% among films), against a bar of 10% and 69% for predicting no change", "least_change_taken_as_resolved": "17%"}}, "failed": {"Tauc gap, between like materials": "an error in a change of 29%, against a bar of 9% and 24% for predicting no change"}}, "atoms_in_the_cell": {"Ge": 41, "S": 22, "Se": 17, "Te": 20}, "density_g_per_cm3": 4.55, "youngs_modulus_gpa": 33.514, "mean_coordination": 2.82, "mean_bond_length_angstrom": 2.446, "formation_energy_ev_per_atom": -0.13, "bulk_modulus_gpa": 22.697, "shear_modulus_gpa": 13.364, "failures": [], "structure_from_the_learned_potential": {"cubic_cell_side_angstrom": 14.108, "positions_angstrom": {"Ge": [[7.473, 12.308, 6.138], [2.87, 1.895, 5.629], [3.601, 4.764, 9.514], [0.433, 4.551, 13.92], [1.211, 1.698, 11.448], [2.466, 9.656, 8.009], [8.47, 11.122, 2.009], [7.285, 4.489, 10.468], [10.76, 9.53, 11.543], [6.186, 8.406, 3.529], [2.079, 8.998, 0.955], [12.417, 1.386, 13.438], [10.877, 5.874, 10.94], [6.028, 3.274, 7.293], [13.678, 0.687, 8.524], [9.669, 8.105, 1.355], [8.039, 5.705, 5.051], [0.087, 4.569, 3.289], [11.463, 1.435, 2.945], [0.727, 10.368, 4.096], [1.655, 8.171, 4.717], [10.899, 0.776, 11.451], [2.799, 2.355, 9.712], [11.899, 7.5, 4.244], [1.313, 12.305, 5.637], [3.879, 3.701, 1.928], [0.63, 6.424, 10.845], [0.705, 8.692, 11.916], [13.285, 10.958, 9.306], [5.305, 0.136, 11.614], [1.909, 0.89, 13.639], [4.882, 10.496, 4.736], [10.069, 13.849, 7.261], [5.169, 12.974, 1.52], [2.657, 10.343, 11.589], [6.088, 8.078, 9.41], [9.867, 12.111, 9.2], [6.629, 6.449, 1.922], [9.586, 12.908, 3.446], [8.57, 3.316, 12.226], [6.312, 1.856, 0.363]], "S": [[10.634, 4.117, 12.314], [11.584, 2.617, 1.002], [0.276, 8.143, 14.093], [0.357, 9.121, 8.325], [9.65, 11.904, 5.532], [13.602, 2.981, 12.261], [1.962, 2.828, 0.863], [13.148, 10.173, 11.63], [3.924, 0.477, 9.687], [8.012, 4.985, 2.959], [1.889, 5.158, 12.255], [1.621, 10.929, 2.101], [7.704, 14.06, 7.491], [3.831, 9.232, 9.77], [6.991, 13.87, 0.344], [5.236, 2.019, 2.347], [1.919, 6.148, 9.015], [6.587, 2.674, 9.375], [4.89, 5.364, 0.795], [6.263, 6.95, 5.382], [8.7, 1.16, 11.649], [11.171, 7.43, 12.452]], "Se": [[0.316, 13.787, 10.536], [1.301, 2.312, 7.729], [6.172, 12.67, 4.225], [7.953, 7.103, 0.029], [3.85, 9.169, 13.478], [5.122, 1.382, 6.169], [11.868, 13.186, 2.694], [10.934, 12.542, 11.341], [13.973, 13.921, 0.204], [4.561, 5.104, 7.357], [8.149, 3.723, 6.357], [3.331, 8.147, 6.378], [2.962, 11.896, 7.319], [8.076, 3.397, 0.4], [12.829, 5.549, 9.629], [4.942, 2.398, 12.626], [8.698, 9.062, 3.438]], "Te": [[3.438, 12.976, 13.386], [10.887, 9.724, 8.656], [2.743, 4.258, 4.261], [6.168, 10.541, 0.853], [13.97, 6.355, 5.453], [10.504, 10.377, 0.456], [7.32, 11.792, 9.862], [11.57, 6.411, 1.917], [7.331, 9.475, 11.356], [13.111, 13.12, 6.602], [10.221, 6.752, 6.07], [2.282, 14.045, 3.995], [3.021, 7.3, 2.72], [12.9, 2.701, 4.731], [5.267, 5.982, 11.262], [12.279, 10.104, 4.262], [11.442, 1.951, 9.158], [6.619, 9.985, 6.775], [8.886, 6.128, 9.245], [8.968, 1.283, 3.729]]}}, "structure_relaxed_by_dft": {"cubic_cell_side_angstrom": 14.037, "positions_angstrom": {"Ge": [[7.471, 12.293, 6.053], [2.914, 1.654, 5.811], [3.443, 4.802, 9.537], [0.324, 4.624, 13.856], [1.351, 1.5, 11.706], [2.413, 9.773, 7.977], [8.456, 11.078, 1.975], [7.272, 4.48, 10.513], [10.748, 9.529, 11.669], [6.172, 8.307, 3.506], [2.074, 8.884, 1.039], [12.465, 1.356, 13.46], [10.851, 5.915, 11.051], [6.0, 3.214, 7.178], [13.522, 0.819, 8.511], [9.672, 7.979, 1.39], [8.032, 5.646, 5.045], [0.259, 4.431, 3.289], [11.441, 1.431, 2.943], [0.784, 10.332, 4.11], [1.695, 8.125, 4.775], [10.889, 0.763, 11.526], [2.388, 2.549, 9.753], [11.924, 7.411, 4.288], [1.325, 12.38, 5.497], [3.771, 3.621, 1.943], [0.611, 6.528, 10.771], [0.564, 8.772, 11.88], [13.154, 11.06, 9.197], [5.473, 0.774, 10.596], [2.205, 0.64, 13.917], [4.942, 10.476, 4.659], [10.088, 13.708, 7.455], [4.705, 12.569, 0.798], [2.819, 9.94, 11.764], [5.86, 7.947, 9.323], [9.709, 12.02, 9.364], [6.615, 6.316, 1.938], [9.556, 12.835, 3.431], [8.545, 3.288, 12.264], [6.056, 1.67, 0.105]], "S": [[10.564, 4.189, 12.469], [11.611, 2.66, 1.05], [0.229, 8.185, 0.006], [0.322, 9.177, 8.315], [9.619, 11.778, 5.456], [13.612, 2.904, 12.215], [1.853, 3.017, 0.847], [13.107, 10.393, 11.639], [3.776, 0.996, 9.006], [8.028, 4.858, 2.976], [1.835, 5.331, 12.22], [1.644, 10.856, 2.062], [7.752, 14.036, 7.433], [3.919, 9.587, 9.734], [6.653, 13.6, 13.998], [5.012, 1.792, 2.1], [1.973, 6.414, 8.985], [6.782, 2.636, 9.28], [4.863, 5.253, 0.814], [6.214, 6.837, 5.336], [8.674, 1.146, 11.64], [11.419, 7.444, 12.529]], "Se": [[0.288, 13.745, 10.449], [0.64, 2.862, 8.12], [6.255, 12.596, 4.061], [7.991, 6.951, 0.034], [3.914, 8.724, 13.519], [5.384, 1.56, 5.649], [11.785, 13.112, 2.566], [10.765, 12.457, 11.508], [13.944, 13.778, 0.276], [4.494, 5.023, 7.398], [8.212, 3.839, 6.553], [3.399, 8.228, 6.432], [2.863, 11.998, 7.322], [7.868, 3.146, 0.447], [12.734, 5.62, 9.64], [4.688, 2.409, 12.347], [8.663, 9.001, 3.414]], "Te": [[3.437, 12.396, 12.243], [10.803, 9.69, 8.702], [2.805, 4.051, 4.345], [6.265, 10.324, 0.779], [13.978, 6.265, 5.484], [10.661, 10.247, 0.62], [7.17, 11.756, 10.044], [11.562, 6.279, 1.997], [7.176, 9.297, 11.266], [13.013, 13.16, 6.487], [10.194, 6.721, 6.075], [2.532, 13.893, 3.818], [2.921, 7.135, 2.733], [13.023, 2.518, 4.715], [5.194, 5.922, 11.252], [12.268, 9.998, 4.396], [11.089, 1.772, 9.072], [6.544, 10.02, 6.796], [8.915, 6.092, 9.318], [8.923, 1.278, 3.708]]}}, "run_times": ["melt and quench on a learned NEP in LAMMPS, and an anneal on PET-MAD-S 1.6, 6 runs (100 atoms): 1,096 to 1,120 s each on 4 vCPUs (AMD EPYC).", "r²SCAN+rVV10 relaxation in VASP, 6 runs (100 atoms): 452 to 2,426 s each on 16 vCPUs (AMD EPYC, Intel Xeon).", "r²SCAN response to a field in VASP, 4 runs (100 atoms): 2,675 to 3,487 s each on 16 vCPUs (AMD EPYC).", "r²SCAN+rVV10 force constants in VASP, 4 runs (100 atoms): 378 to 1,926 s each on 16 vCPUs (AMD EPYC, Intel Xeon).", "r²SCAN+rVV10 elastic constants in VASP, 6 runs (100 atoms): 861 to 1,587 s each on 16 vCPUs (AMD EPYC).", "HSE06 levels in VASP, 4 runs (100 atoms): 173 to 272 s each on 16 vCPUs (AMD EPYC, Intel Xeon).", "r²SCAN optical spectrum in VASP, 4 runs (100 atoms): 350 to 796 s each on 16 vCPUs (AMD EPYC, Intel Xeon)."]}